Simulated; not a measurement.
{"property": "XPS core-level shifts at a defect", "host": "In₀.₅Ga₀.₅As, with In and Ga in alternate (001) planes (the real alloy is mostly random)", "formula": "InGaAs2", "space_group": "P-4m2", "defect": "C on a site of As next to Te on a site of As", "symbol": "C_As–Te_As(0)", "charge": 0, "series": ["Core-level shifts of C in In₀.₅Ga₀.₅As, with In and Ga in alternate (001) planes (the real alloy is mostly random)", "Core-level shifts of Te in In₀.₅Ga₀.₅As, with In and Ga in alternate (001) planes (the real alloy is mostly random)", "Core-level shifts of the host's atoms around a guest on a site of As next to Te on a site of As in In₀.₅Ga₀.₅As, with In and Ga in alternate (001) planes (the real alloy is mostly random)"], "method": "Every value is calculated by DFT, and not measured, in the plane-wave PAW program VASP 6.6.1. The cell has 216 sites, on a lattice from r²SCAN in our DFT code, with one mean-value k-point, a cutoff of 410 eV, a finer grid for the density than usual and the PAW files As_GW, C, Ga_GW, In and Te_GW. The Ga that gets a hole has Ga_d_GW instead, whose d shell is in the valence, both with the hole and without, but not in the relaxation or the table of atoms. The start is the lowest state of this charge in an earlier search of many sites, shapes and spins, in r²SCAN and HSE06. Its relaxation is in the meta-GGA r²SCAN, as a closed shell. That state's bonds, charges and core levels are used to choose at most three atoms, within 5.5 Å of the defect. On that structure, r²SCAN, the screened hybrid HSE06 and the GGA PBEsol give each one's binding energy as the difference of two total energies (ΔSCF), without and with a whole core hole. Its electron leaves the cell, the valence electrons relax, and the atoms and the other core electrons are held. The hole has no spin, and there is no spin–orbit coupling. Such an energy holds a constant of the PAW file, so only its shift is given, from a reference in the same supercell. Our own code aligns each cell with the perfect one by its far atoms' core levels, and takes out the potential of a charged defect's images, as Kumagai and Oba's point charges (Phys. Rev. B 89, 195205) in the crystal's calculated static permittivity. Bader charges are from critic2, with the smooth valence density summed in the whole density's basins, so they can differ from all-electron ones. The warm-ups start from neutral atoms' density, which in a charged cell draws a harmless warning from VASP's mixer (BRMIX).", "definitions": "A positive shift is to a higher binding energy. It's that between two peaks of one sample, with one Fermi level, in the limit of few defects. A defect that moves the Fermi level also moves all the peaks together, which isn't counted. A charged defect's own potential is counted, with no screening by free carriers or by a nearby defect of the other sign. The initial-state part is from the Kohn–Sham core level in the ground state, and the screening part is the rest, which is negative where the electrons screen the hole better than at the reference. The final state is the one that an SCF with a closed shell reached, and there are no satellites, widths or intensities. Few atoms lie beside a dilute defect, so a shift doesn't show that its peak could be seen. A small v is a vacancy.", "lab_check": "This method missed its lab check, whose mark was a mean miss of 25%. On 36 shifts of a host's atom with one or two known bonds changed, r²SCAN's mean miss was 0.63 eV, or 56% of the measured shifts' mean size (59% in HSE06 and 52% in PBEsol). Of the 34 that were measured at 0.3 eV or more, it gave 33 the right sign and 1 almost no shift, but it gave the smaller shift of Si–H in silicon the wrong sign. All are lines of O, C, Si, Ge or As, so no metal's line was checked, and none was measured at a lone defect in a bulk crystal. They are of the same bond at a surface, at an interface or in a film, where its strain, screening and charge differ. Our shift was too large in 13 of the 14 where our defect was charged (mostly O–H), and too small in 15 of the 22 where it was neutral. On 6 shifts between two forms of a guest, mostly in heavily doped or implanted samples, r²SCAN's mean miss was 2.55 eV (89%), with every sign right. Most of that miss is from two shifts in SiO₂ between forms of opposite charge, which it made about 2.5 times too large.", "known_error": "In our tests in r²SCAN, a cell about twice as large moved 35 shifts at 16 charged defects by a mean 0.02 eV (1.5% of their mean size) and at most 0.08, and 12 shifts at 6 neutral ones by a mean 0.04 eV (6%) and at most 0.15, at a deep defect in silicon. A cutoff of 600 eV with harder PAW files for the light elements moved 20 shifts by a mean 0.01 eV (0.7%). Like atoms' core levels in the perfect cells differ by up to 0.04 eV, and mostly by under 0.01, so a shift of under 0.1 eV means little. Searching 61 defects again, with three times the random moves, found a lower state at 7 of their 183 stable charges (4%).", "notes": ["With one k-point, atoms that should be alike beside a deep defect in silicon can differ in their places and shifts, and the most shifted of them is the one given. This host's narrow gap probably gives it the same error."], "lines": [{"line": "C 1s", "atom": "C1", "which": "the defect's own C", "neighbours_in_r²SCAN": "2 Ga at 2.00 to 2.03 Å and 2 In at 2.26 Å", "Bader_charge_in_r²SCAN_e": -1.2, "against": "the line of C_As(-1) in the same crystal", "shift_eV": {"r²SCAN": 0.24, "HSE06": 0.24, "PBEsol": 0.22}, "agreement_between_methods": "The three methods agree on the sign. They span 0.02 eV, or 9% of their mean size.", "parts_in_r²SCAN_eV": {"initial_state": 0.23, "screening": 0.01}, "alignment_and_images_included_in_r²SCAN_eV": 0.19, "reference_sites_in_r²SCAN": [{"neighbours": "2 Ga at 2.03 Å and 2 In at 2.26 Å", "Bader_charge_e": -1.2}]}, {"line": "Te 3d", "atom": "Te2", "which": "the defect's own Te", "neighbours_in_r²SCAN": "2 Ga at 2.74 to 2.85 Å and 2 In at 2.84 Å", "Bader_charge_in_r²SCAN_e": -0.55, "against": "the line of Te_As(+1) in the same crystal", "shift_eV": {"r²SCAN": -0.33, "HSE06": -0.34, "PBEsol": -0.31}, "agreement_between_methods": "The three methods agree on the sign. They span 0.03 eV, or 9% of their mean size.", "parts_in_r²SCAN_eV": {"initial_state": -0.32, "screening": -0.01}, "alignment_and_images_included_in_r²SCAN_eV": -0.18, "reference_sites_in_r²SCAN": [{"neighbours": "2 Ga at 2.73 Å and 2 In at 2.85 Å", "Bader_charge_e": -0.53}]}, {"line": "Ga 2p", "atom": "Ga3", "which": "the Ga whose bonds the defect changes most, or one of several such, which is on or near a site of its own, 2.0 Å from the nearest part of the defect", "neighbours_in_r²SCAN": "1 C at 2.00 Å, 2 As at 2.51 Å and 1 Te at 2.85 Å", "Bader_charge_in_r²SCAN_e": 0.82, "against": "the line of Ga in the perfect crystal", "shift_eV": {"r²SCAN": 0.08, "HSE06": 0.1, "PBEsol": 0.07}, "agreement_between_methods": "The three methods agree that it's within 0.1 eV of zero. They span 0.03 eV.", "parts_in_r²SCAN_eV": {"initial_state": 0.02, "screening": 0.06}, "alignment_and_images_included_in_r²SCAN_eV": 0.0, "reference_sites_in_r²SCAN": [{"neighbours": "4 As at 2.48 Å", "Bader_charge_e": 0.68}]}], "structure_in_r²SCAN": {"shape": "One C lies on a 4-fold site of As, with 2 Ga at 2.00 to 2.03 Å and 2 In at 2.26 Å. One Te lies on a 4-fold site of As, with 2 Ga at 2.74 to 2.85 Å and 2 In at 2.84 Å. Those two atoms are 4.14 Å apart.", "largest_force_eV_per_Å": 0.03, "triplet_above_the_closed_shell_at_this_structure_and_k_point_eV": 1.17, "nearest_and_most_shifted_atoms": {"columns": "atom, x, y and z (Å from the defect's middle), Bader charge (e), and initial-state shift (eV; As 3d, C 1s, Ga 2p, In 3d and Te 3d) from its own site in the perfect crystal, or for one of the defect's own atoms from its reference. The initial-state shifts of Ga and In are rough here, with the d shell frozen, which has moved them by up to 0.6 eV, or more than their size", "rows": ["C1 2.070 0.001 0.009 -1.20 +0.23", "Te2 -2.070 -0.001 -0.009 -0.55 -0.32", "Ga3 0.495 -0.004 1.245 +0.82 -0.01", "Ga4 3.778 -0.004 1.115 +0.83 -0.27", "In5 2.025 1.788 -1.367 +0.83 -0.05", "In6 2.025 -1.788 -1.368 +0.82 -0.04", "Ga7 -4.395 -0.003 1.438 +0.66 +0.29", "In8 -2.143 -2.226 -1.765 +0.69 +0.18", "In9 -2.143 2.226 -1.765 +0.69 +0.18", "As10 4.039 2.018 2.620 -0.70 -0.11", "As11 4.038 -2.027 2.619 -0.70 -0.11", "As12 -0.017 2.027 2.633 -0.70 +0.00", "As13 -0.014 -2.035 2.632 -0.70 +0.01", "As14 6.048 0.001 -0.014 -0.70 -0.12", "As15 -4.237 2.094 2.706 -0.69 +0.10", "As16 -4.238 -2.100 2.705 -0.69 +0.10", "In17 -2.105 -2.036 4.251 +0.71 +0.12", "In18 -2.106 2.037 4.253 +0.71 +0.12", "In19 6.134 2.055 -1.638 +0.70 -0.11"]}, "references": {"C_As(-1)": "One C lies on a 4-fold site of As, with 2 Ga at 2.03 Å and 2 In at 2.26 Å.", "Te_As(+1)": "One Te lies on a 4-fold site of As, with 2 Ga at 2.73 Å and 2 In at 2.85 Å."}, "primitive_cell_Å": ["4.1530 0.0000 0.0000", "0.0000 4.1530 0.0000", "0.0000 0.0000 5.9224"], "supercell_matrix": [[3, -3, 0], [3, 3, 0], [0, 0, 3]], "nearest_image_Å": 17.6}, "run_times": ["r²SCAN relaxation in VASP, with core levels and a triplet's single point, 3 runs (216 atoms): 1,507 to 2,960 s each on 16 vCPUs (AMD EPYC, Intel Xeon).", "r²SCAN relaxation of the perfect cell in VASP, with core levels (216 atoms): 1,506 s on 16 vCPUs (AMD EPYC).", "r²SCAN single point in VASP, and its Bader charges in critic2, 4 runs (216 atoms): 838 to 1,610 s each on 16 vCPUs (AMD EPYC, Intel Xeon).", "r²SCAN single points without a core hole and with each, in VASP, from a semilocal warm-up, 6 runs (216 atoms): 770 to 3,200 s each on 16 vCPUs (AMD EPYC, Intel Xeon).", "HSE06 single point without a core hole, in VASP, from a semilocal warm-up, 6 runs (216 atoms): 2,543 to 3,449 s each on 16 vCPUs (AMD EPYC, Intel Xeon).", "HSE06 single point with a core hole, in VASP, from a semilocal warm-up, 7 runs (216 atoms): 2,439 to 3,491 s each on 16 vCPUs (AMD EPYC, Intel Xeon).", "PBEsol single points without a core hole and with each, in VASP, from a semilocal warm-up, 6 runs (216 atoms): 505 to 1,661 s each on 16 vCPUs (AMD EPYC, Intel Xeon).", "PBEsol single point without a core hole, in VASP, from a semilocal warm-up (216 atoms): 262 s on 16 vCPUs (AMD EPYC)."]}